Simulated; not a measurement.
{"fragment": "Ru(cyclo[CCHCHCHCHCH])(chd)", "formula": "RuC12H13", "abbreviations": {"chd": "1,3-cyclohexadiene, C6H8"}, "face": "Ru(10-15)", "about": "Part of a network of reactions for the thermal atomic layer deposition of Ru on itself. The slab was cut from the crystal at rev-vdW-DF2's lattice (a = 2.711, c = 4.276 Å), and is 7.2 Å thick, with its lowest 50% of atoms held. It has narrow (0001) terraces, between steps of both close-packed sorts. In rev-vdW-DF2's tests of this slab with Cl, CO and an adatom, a finer k-mesh than the energies' moved an energy of adsorption by up to 0.01 eV (0.6%), a wider cell (where the site was the same) by 0.01 eV (0.6%), and more held layers by 0.13 eV (7.0%), where the percentages are of those energies' mean size.", "method": "Plane-wave PAW DFT. rev-vdW-DF2 made the structures and vibrations, from starts that learned potentials proposed, and r²SCAN+rVV10, optB88-vdW and RPBE are single points on those structures. optB88-vdW is close kin to rev-vdW-DF2, so their agreement shows little, and RPBE has no dispersion, so it binds large fragments too weakly. A star marks what is adsorbed. Each fragment is alone in its cell on a clean face, where a film that grows is crowded and rough. Energies are electronic, with no zero-point energy unless they say so. The slab is Ru100, with its lowest 50 atoms held, in a cell of 1.69 nm² by 25 Å, with a dipole correction. Its k-mesh is 2×2 shifted for structures and 2×2 shifted for energies, which are extrapolated from a Gaussian smearing of 0.2 eV. Each energy had a search for lower electronic states. rev-vdW-DF2's also tested for a magnet, and the other methods have spin only where it found one. Free molecules and solids were relaxed in rev-vdW-DF2 too, in cells and meshes of their own, and each method has one cutoff for them and the slab. Atoms count as bonded within 1.22 times the sum of their covalent radii plus 0.1 Å, and hollows of different stacking aren't told apart. Wavenumbers are with the slab held still, so by the reduced mass the stretch of a bond to one of its atoms is too low, by up to about half where that atom is much the lighter.", "search": "The learned potential PET-MAD relaxed 112 starts, which were made by docking it at random sites. It then tried 96 changes to the lowest. Another learned potential relaxed 144 more starts. DFT relaxed 5 of the proposed structures. Its state came from none of those searches' starts, but from a second search or a saddle's descent.", "known_errors": ["Against 9 binding energies of H, O and small molecules on Ru, Rh and Ir, derived from measurements, the mean absolute error was 0.33 eV (29% of the mean size) in rev-vdW-DF2, 0.49 (43%) in r²SCAN+rVV10, 0.33 (29%) in optB88-vdW and 0.29 (25%) in RPBE. In rev-vdW-DF2, all of them were too strong. RPBE's error is mostly that of NH₃ and two alkanes, which it binds too weakly or not at all. In rev-vdW-DF2, 7 differences between them of over 0.2 eV (0.61 on average) were 25% off, and 100% had the right sign. So rev-vdW-DF2 missed our pass mark (0.2 eV and 25%, with differences under 50% off and 85% right in sign). Trends between faces are barely tested. No measured case had a halogen, a precursor or a large ligand, or was on Mo or a compound.", "In all 26 whole reactions that were checked against tabulated enthalpies (of metal halides, carbonyls and RuO₄), all four methods put the way from the gaseous precursor to the film too far uphill, by a mean 1.6 to 1.9 eV a molecule (47% to 57% of the mean size). Their spread doesn't show this error, and how it's shared among the steps is unknown.", "A random 75 early fragments were searched again, about three times as hard and from another seed. In rev-vdW-DF2 that found a state over 0.1 eV lower (3% of a mean formation energy) in 6 of them, by at most 0.8 eV. The larger ones among them had had about 50 to 65 starts on PET-MAD, where later ones have 112."], "first_starts_that_became_something_else_on_PET-MAD": {"RuH(cyclo[CCHCH2CH2CHCH])(cyclo[CCHCHCHCHCH])*": 3, "Ru(cyclo[CCCHCHCHCH])(chd)* + H*": 3, "Ru(cyclo[CCHCCHCHCH])(chd)* + H*": 2, "Ru(cyclo[CCHCH2CH2CHCH])(cyclo[CCHCHCHCHCH])* + H*": 2, "others": 6}, "formation_energy_eV": {"reaction": "Ru(solid) + 12 CH4(g) → Ru(cyclo[CCHCHCHCHCH])(chd)* + 17.5 H2(g)", "rev-vdW-DF2": 8.39, "r²SCAN+rVV10": 9.45, "optB88-vdW": 8.59, "RPBE": 12.93, "range": "4.54 eV, 46% of their mean size (1.06 eV without RPBE)", "signs": "agree"}, "in_rev-vdW-DF2": {"bonded": "Ru to 5 Ru; C to 1 Ru (×7); C to 2 Ru", "bonds_to_the_slab_Å": {"Ru1–Ru(s)": [2.54, 2.59, 2.6, 2.65, 2.75], "C4–Ru(s)": [2.13], "C6–Ru(s)": [2.3, 2.36], "C16–Ru(s)": [2.32], "C17–Ru(s)": [2.17], "C19–Ru(s)": [2.54], "C21–Ru(s)": [2.29], "C23–Ru(s)": [2.19], "C25–Ru(s)": [2.33]}, "own_bonds_Å": {"C2–C4": 1.44, "C4–C6": 1.45, "C6–C8": 1.52, "Ru1–C11": 2.47, "C8–C11": 1.53, "Ru1–H12": 1.98, "C11–H12": 1.16, "Ru1–C14": 2.12, "C2–C14": 1.43, "C11–C14": 1.5, "Ru1–C16": 2.13, "C16–C17": 1.46, "C17–C19": 1.44, "C19–C21": 1.42, "C21–C23": 1.45, "C16–C25": 1.47, "C23–C25": 1.43}, "bader_charge_e": -0.64, "bader_charges_e": {"Ru1": 0.31, "C2": -0.1, "C4": -0.12, "C6": -0.2, "C8": 0.06, "C11": -0.01, "C14": -0.13, "C16": -0.27, "C17": -0.13, "C19": -0.1, "C21": -0.11, "C23": -0.12, "C25": -0.12}, "work_function_eV": {"clean": 4.87, "with_it": 4.0}, "d_band_centre_of_the_bonded_atoms_when_clean_eV": -1.43, "largest_move_of_a_slab_atom_Å": 0.14, "wavenumbers_cm-1": "66 76 93 104 129 145 165 180 195 223 246 247 273 295 330 331 418 462 471 509 522 556 572 574 617 694 720 761 765 770 790 807 835 849 854 870 884 887 910 935 953 961 970 1004 1052 1058 1094 1104 1115 1173 1188 1198 1226 1271 1279 1300 1326 1340 1341 1373 1385 1398 1417 1420 1453 2276 2684 2885 2960 2974 2994 3006 3027 3031 3053 3054 3055 3058", "poses_and_their_eV_above_it_on_the_structures_mesh": [["Ru to 5 Ru; C to 1 Ru (×7); C to 2 Ru", 0.0], ["Ru to 5 Ru; C to 1 Ru (×10); H to 1 Ru", 0.23], ["Ru to 5 Ru; C to 1 Ru (×9)", 0.33], ["Ru to 5 Ru; C to 1 Ru (×8); H to 1 Ru", 0.37], ["Ru to 5 Ru; C to 1 Ru (×9)", 1.1]], "structure_Å": "Ru1 0.00 0.00 0.64; C2 1.67 1.26 2.25; H3 2.62 0.75 2.45; C4 1.73 2.67 1.97; H5 2.68 3.19 2.07; C6 0.48 3.40 1.81; H7 0.62 4.51 1.96; C8 -0.74 2.86 2.55; H9 -0.66 3.20 3.61; H10 -1.67 3.30 2.15; C11 -0.84 1.33 2.54; H12 -1.38 1.09 1.54; H13 -1.56 0.96 3.29; C14 0.46 0.58 2.63; H15 0.54 -0.27 3.31; C16 -0.96 -1.82 1.21; C17 -0.07 -2.99 1.28; H18 1.01 -2.82 1.28; C19 -0.54 -4.28 1.72; H20 0.21 -5.03 1.97; C21 -1.90 -4.49 2.07; H22 -2.17 -5.38 2.65; C23 -2.77 -3.34 2.13; H24 -3.70 -3.42 2.71; C25 -2.31 -2.04 1.75; H26 -2.87 -1.17 2.10; Ru(s) -0.72 1.27 -1.51; Ru(s) 0.64 -1.19 -1.52; Ru(s) -1.96 -1.01 -0.71; Ru(s) 1.25 2.35 -0.08; Ru(s) 2.53 -0.08 -0.12; Ru(s) 0.05 4.71 -0.10; Ru(s) -0.68 -3.41 -0.76; Ru(s) -1.94 -5.59 0.06; Ru(s) -3.34 -3.20 0.01"}, "notes_on_the_results": {"doubts": ["It has a ring that lies on the slab, and holds its Ru by only one carbon, so it's well on the way to splitting."]}, "run_times": ["a search for a fragment's poses with the learned potential PET-MAD (126 atoms): 1,319 s on 16 vCPUs (AMD EPYC).", "relaxations with a learned potential, and not DFT (126 atoms): 18 s on one shared H100.", "rev-vdW-DF2 relaxation of a slab, 6 runs (100 to 126 atoms): 60 to 724 s each on 16 vCPUs (AMD EPYC).", "rev-vdW-DF2 single point on a slab, with a search for lower electronic states, 3 runs (100 to 126 atoms): 44 to 776 s each on 16 vCPUs (AMD EPYC).", "r²SCAN+rVV10 single point on a slab, with a search for lower electronic states, 2 runs (100 to 126 atoms): 226 to 1,002 s each on 16 vCPUs (AMD EPYC, Intel Xeon).", "optB88-vdW single point on a slab, with a search for lower electronic states, 2 runs (100 to 126 atoms): 54 to 119 s each on 16 vCPUs (AMD EPYC).", "RPBE single point on a slab, with a search for lower electronic states, 2 runs (100 to 126 atoms): 59 to 226 s each on 16 vCPUs (Intel Xeon).", "rev-vdW-DF2 force constants of an adsorbate by finite differences in the DFT code, 5 runs (126 atoms): 1,011 to 4,171 s each on 16 vCPUs (AMD EPYC, Intel Xeon)."]}